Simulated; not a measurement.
{"formula": "Ni2SbTe", "space_group": "Pbcm", "property": "electric field gradients and quadrupole couplings", "method": {"name": "r²SCAN", "program": "our DFT code", "known_error": "In our tests on 74 crystals, 83 quadrupole couplings of various elements lay typically 10% from the measured ones, and within 25% four times in five, though small ones can be far off."}, "notes": ["The gradients are for atoms at rest. Vzz is the tensor's principal value of largest size. A coupling is the size of eQVzz/h, for the isotope's tabulated quadrupole moment Q (Stone, IAEA, INDC(NDS)-0833, 2021). A site's number counts its element's sites in the structure's order.", "Spin–orbit coupling is left out, which can move the gradients at and beside Sb and Te. In our tests it moved some heavy elements' by next to nothing, and Bi's in Bi₂Se₃ by over half."], "caution": "Some of these results are doubtful; see the notes after them.", "values": {"sites": {"Ni1": {"Vzz_1e21_V_per_m2": -2.37, "asymmetry": 0.0, "isotope": "61Ni", "quadrupole_coupling_size_MHz": 9.3, "highest_NQR_line_MHz": 4.65}, "Ni2": {"Vzz_1e21_V_per_m2": -2.23, "asymmetry": 0.03, "isotope": "61Ni", "quadrupole_coupling_size_MHz": 8.75, "highest_NQR_line_MHz": 4.38}, "Sb": {"Vzz_1e21_V_per_m2": 9.99, "asymmetry": 0.2, "Vzz_axis": "along c", "isotope": "121Sb", "quadrupole_coupling_size_MHz": 131, "highest_NQR_line_MHz": 39.0}, "Te": {"Vzz_1e21_V_per_m2": -1.52, "asymmetry": 0.23}}}, "structure": {"cell": {"a": 7.967, "b": 6.852, "c": 5.19}, "sites": [["Ni", "4c", 0.1255, 0.25, 0], ["Ni", "4c", 0.6291, 0.25, 0], ["Sb", "4d", 0.1205, 0.5862, 0.25], ["Te", "4d", 0.372, 0.0801, 0.25]], "relaxed_in": "r²SCAN", "starting_structure": "a calculated one from the Alexandria database"}, "ground_state": {"method": "r²SCAN", "program": "our DFT code", "energy_above_hull_meV_per_atom": 43, "magnetic_order": "none"}, "notes_on_the_results": {"notes": ["By Löwdin's projections, Sb's p orbital along the axis of Vzz holds 1.10 electrons, and the two across it 1.19 each on average. These counts move charge from anions to cations, so they compare only between sites with like neighbours, and to about 0.03 electron. In our tests an imbalance of under 0.2 electron followed the gradient poorly.", "The gradient at Ni1 and Ni2 is less sure than the known error says. In our repeats of gradients over 0.3 × 10²¹ V/m² that passed our other checks, our DFT code's and VASP's sizes differed by over a quarter at 17 of 48 sites of Ni and 12 of 44 of Ir, against 4% of all others.", "At Ni1, Ni2 and Te, a coarser mesh of k-points may change the gradient by up to a quarter, or by 0.04 × 10²¹ V/m² where it is small."]}, "run_times": {"this_property": ["Our DFT code, r²SCAN single point with electric field gradients, 2 runs (16 atoms): 13 s (320 k-points) and 35 s (648 k-points) on 16 vCPUs.", "Our DFT code, r²SCAN single point (16 atoms, 320 k-points): 23 s on 16 vCPUs (AMD EPYC).", "Together these used 19 vCPU-minutes."]}}